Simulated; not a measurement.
{"material": "monolayer SnO on Ru(10-11)", "family": "contacts to monolayer semiconductors", "design": {"channel": "SnO", "contact": "Ru", "face": "(10-11)"}, "system": "monolayer SnO on Ru(10-11)", "channel": "SnO", "contact": "Ru", "contact_structure": "hcp", "contact_face": "(10-11)", "method": "One unstrained sheet on a slab of the contact, relaxed in r²SCAN+rVV10 by our DFT code, with 0.1 eV of Gaussian smearing, from a structure that the learned potential PET-MAD had chosen and relaxed. The free sheet's HSE06 band edges, with spin–orbit shifts from r²SCAN in VASP, are placed by the electrostatic potential at the sheet's innermost atoms. The values are the cells' weighted mean.", "check_against_measurements": {"summary": "Against published spectra of 18 monolayers on clean conductors (such as those of Bruix et al.), hole barriers were 0.20 eV off (root mean square, and 0.64 at worst), and the change from one channel to another 0.13 eV off, while three monolayer transistors' electron barriers (Xing et al. and Liu et al.) were 0.16 to 0.63 eV under the calculated ones. The change from one contact to another is much less sure: in those spectra it was 0.23 eV off, no better than predicting no change (0.20), and in devices, mostly of thicker flakes that were calculated as one sheet, it was 0.34 eV off against 0.42, a gain that rests on one laboratory's series, with only 5 of 14 large calculated changes measured at half their size or more. One more measured contact gave no result, as its relaxation didn't settle. A later comparison, with one spectrum each of MoSSe, WSSe, PtTe₂, phosphorene, arsenene and PbI₂ (such as that of Sakano et al.), was worse: their hole barriers were 0.38 eV off (0.73 for phosphorene), and a change of channel 0.41 eV, against 0.73 for predicting none. Beyond those, only the dichalcogenides of Mo and W, PtSe₂, InSe and GaSe were compared. The other properties, the metallic compounds and most of the other contacts weren't.", "properties": {"electron barrier": {"bar": "missed, with an error of 0.23 eV in a change of contact in spectra, against 0.20 for predicting no change, though it met the bar in devices and, over all the spectra, for a change of channel", "least_change_taken_as_resolved": "0.45 eV"}, "hole barrier": {"bar": "missed, with an error of 0.23 eV in a change of contact in spectra, against 0.20 for predicting no change, though it met the bar in devices and, over all the spectra, for a change of channel", "least_change_taken_as_resolved": "0.45 eV"}}, "failed": {"a barrier's change between two contacts, against spectra": "an error in a change of 0.23 eV, against a bar of 0.40 and 0.20 for predicting no change, though it beat that against devices"}}, "limits": "This is an ideal, clean and static contact to an undoped sheet, unlike a metal that is evaporated straight onto one. The free sheet's edges are moved rigidly, which leaves out the contact's screening of the gap and the mixing of their states. Barriers read from transistors can be far lower. Only pure Fe, Co and Ni have spin, and no charge density wave is looked for, though a contact's free top layer can relax into one. The sheet can shift one thin slab's work function by up to about 0.3 eV.", "caution": "Some of these results are doubtful; see the notes after them.", "definitions": "The electron barrier is the sheet's conduction edge less the Fermi level, and the hole barrier the Fermi level less its valence edge. The spacing is between the two facing planes of atoms. The work of separation parts the two without letting either relax.", "free_sheet": {"structure": "litharge type", "lattice_A": [3.755, 3.755], "ionisation_energy_eV": 6.131, "electron_affinity_eV": 2.143}, "values": {"electron_barrier_eV": 1.766, "hole_barrier_eV": 2.223, "work_function_of_slab_underside_eV": 5.093, "vacuum_level_change_on_adding_sheet_eV": -1.091, "rigid_work_of_separation_J_per_m2": 1.992, "spacing_between_outer_planes_A": 2.239}, "cells": [{"contact_thickness": "10 planes", "contact_strains": [0.0126, -0.0421], "area_A2": 126.89, "weight": 0.5, "values": {"electron_barrier_eV": 1.77, "hole_barrier_eV": 2.218, "work_function_of_slab_underside_eV": 5.104, "vacuum_level_change_on_adding_sheet_eV": -1.097, "rigid_work_of_separation_J_per_m2": 1.989, "spacing_between_outer_planes_A": 2.24}, "largest_force_eV_per_A": 0.016, "structure_from_learned_potential": {"cell_A": [[3.755, 7.51, 0.0], [-15.019, 3.755, 0.0], [0.0, 0.0, 27.215]], "symbols": ["Sn", "Sn", "O", "O", "Sn", "Sn", "O", "O", "Sn", "Sn", "O", "O", "Sn", "Sn", "O", "O", "Sn", "Sn", "O", "O", "Sn", "Sn", "O", "O", "Sn", "Sn", "O", "O", "Sn", "Sn", "O", "O", "Sn", "Sn", "O", "O", "Ru", "Ru", "Ru", "Ru", "Ru", "Ru", "Ru", "Ru", "Ru", "Ru", "Ru", "Ru", "Ru", "Ru", "Ru", "Ru", "Ru", "Ru", "Ru", "Ru", "Ru", "Ru", "Ru", "Ru", "Ru", "Ru", "Ru", "Ru", "Ru", "Ru", "Ru", "Ru", "Ru", "Ru", "Ru", "Ru", "Ru", "Ru", "Ru", "Ru", "Ru", "Ru", "Ru", "Ru", "Ru", "Ru", "Ru", "Ru", "Ru", "Ru", "Ru", "Ru", "Ru", "Ru", "Ru", "Ru", "Ru", "Ru", "Ru", "Ru", "Ru", "Ru", "Ru", "Ru", "Ru", "Ru", "Ru", "Ru", "Ru", "Ru", "Ru", "Ru", "Ru", "Ru", "Ru", "Ru", "Ru", "Ru", "Ru", "Ru", "Ru", "Ru", "Ru", "Ru", "Ru", "Ru", "Ru", "Ru", "Ru", "Ru", "Ru", "Ru", "Ru", "Ru", "Ru", "Ru", "Ru", "Ru", "Ru", "Ru"], "positions_A": [[-13.916, 10.771, 20.179], [-12.09, 12.655, 17.802], [-13.965, 12.658, 18.945], [-12.089, 10.785, 18.926], [-13.981, 14.476, 20.215], [-12.068, 16.366, 17.974], [-14.001, 16.321, 18.986], [-12.059, 14.511, 19.119], [-10.186, 10.732, 20.092], [-8.366, 12.61, 17.695], [-10.187, 12.625, 18.927], [-8.366, 10.721, 18.852], [-10.118, 14.444, 20.165], [-8.371, 16.396, 17.765], [-10.133, 16.371, 19.045], [-8.328, 14.459, 18.857], [-6.474, 10.689, 19.997], [-4.635, 12.564, 17.546], [-6.463, 12.555, 18.816], [-4.625, 10.655, 18.778], [-6.446, 14.42, 20.022], [-4.644, 16.335, 17.714], [-6.48, 16.366, 18.957], [-4.643, 14.455, 18.766], [-2.772, 6.982, 20.168], [-0.848, 8.898, 17.854], [-2.733, 8.821, 18.96], [-0.816, 6.962, 19.113], [-2.843, 10.755, 20.083], [-0.808, 12.509, 17.782], [-2.786, 12.568, 18.855], [-0.866, 10.722, 19.06], [-2.781, 14.435, 20.013], [-0.811, 16.284, 17.717], [-2.766, 16.312, 18.856], [-0.843, 14.448, 18.935], [0.067, -0.012, 15.489], [-0.278, 2.655, 15.514], [-0.689, 5.268, 15.472], [-5.129, 3.029, 15.574], [-1.032, 7.868, 15.491], [-5.563, 5.671, 15.485], [-10.049, 3.399, 15.502], [-5.933, 8.272, 15.498], [-10.429, 6.023, 15.514], [-10.804, 8.638, 15.496], [-12.452, 4.295, 15.21], [-12.808, 6.945, 15.222], [1.81, 5.818, 15.232], [-2.663, 3.554, 15.224], [-2.293, 0.928, 15.22], [-3.045, 6.194, 15.222], [-7.525, 3.916, 15.213], [-3.386, 8.824, 15.231], [-7.921, 6.577, 15.213], [-8.287, 9.207, 15.193], [-9.99, 10.168, 13.491], [-14.12, 5.286, 13.491], [0.524, 4.16, 13.491], [-3.982, 1.907, 13.491], [0.149, 6.788, 13.491], [-4.357, 4.536, 13.491], [-8.863, 2.283, 13.491], [-4.733, 7.164, 13.491], [-9.238, 4.911, 13.491], [-9.614, 7.54, 13.491], [-11.216, 3.164, 13.157], [-11.592, 5.792, 13.157], [-11.967, 8.421, 13.157], [-1.454, 2.413, 13.157], [2.677, 7.294, 13.157], [-1.829, 5.041, 13.157], [-6.335, 2.788, 13.157], [-2.205, 7.67, 13.157], [-6.71, 5.417, 13.157], [-7.086, 8.045, 13.157], [-8.714, 9.071, 11.396], [-12.845, 4.19, 11.396], [-13.22, 6.818, 11.396], [-2.707, 0.81, 11.396], [1.424, 5.692, 11.396], [-3.082, 3.439, 11.396], [-3.833, 8.696, 11.396], [-3.458, 6.067, 11.396], [-7.963, 3.814, 11.396], [-8.339, 6.443, 11.396], [-6.186, 9.577, 11.069], [-10.317, 4.695, 11.069], [-10.692, 7.324, 11.069], [-0.179, 1.316, 11.069], [-11.068, 9.952, 11.069], [-0.554, 3.944, 11.069], [-5.06, 1.692, 11.069], [-0.93, 6.573, 11.069], [-5.435, 4.32, 11.069], [-5.811, 6.948, 11.069], [-7.439, 7.974, 9.295], [-11.57, 3.093, 9.295], [-11.945, 5.722, 9.295], [2.323, 7.223, 9.295], [-12.321, 8.35, 9.295], [-1.807, 2.342, 9.295], [-2.558, 7.599, 9.295], [-2.182, 4.97, 9.295], [-6.688, 2.718, 9.295], [-7.064, 5.346, 9.295], [-4.911, 8.48, 8.99], [-9.042, 3.599, 8.99], [-9.417, 6.227, 8.99], [-13.923, 3.974, 8.99], [-9.793, 8.856, 8.99], [0.721, 2.848, 8.99], [-0.03, 8.104, 8.99], [0.346, 5.476, 8.99], [-4.16, 3.223, 8.99], [-4.536, 5.852, 8.99], [-6.164, 6.878, 7.265], [-6.54, 9.506, 7.265], [-10.67, 4.625, 7.265], [-11.421, 9.882, 7.265], [-11.046, 7.253, 7.265], [-0.532, 1.245, 7.265], [-1.283, 6.502, 7.265], [-0.907, 3.874, 7.265], [-5.413, 1.621, 7.265], [-5.789, 4.249, 7.265], [-3.636, 7.383, 7.0], [-7.766, 2.502, 7.0], [-8.142, 5.13, 7.0], [-8.893, 10.387, 7.0], [-8.518, 7.759, 7.0], [-13.023, 5.506, 7.0], [1.245, 7.008, 7.0], [1.621, 4.379, 7.0], [-2.885, 2.126, 7.0], [-3.261, 4.755, 7.0]]}, "structure_after_dft": {"cell_A": [[3.755, 7.51, 0.0], [-15.019, 3.755, 0.0], [0.0, 0.0, 27.215]], "symbols": ["Sn", "Sn", "O", "O", "Sn", "Sn", "O", "O", "Sn", "Sn", "O", "O", "Sn", "Sn", "O", "O", "Sn", "Sn", "O", "O", "Sn", "Sn", "O", "O", "Sn", "Sn", "O", "O", "Sn", "Sn", "O", "O", "Sn", "Sn", "O", "O", "Ru", "Ru", "Ru", "Ru", "Ru", "Ru", "Ru", "Ru", "Ru", "Ru", "Ru", "Ru", "Ru", "Ru", "Ru", "Ru", "Ru", "Ru", "Ru", "Ru", "Ru", "Ru", "Ru", "Ru", "Ru", "Ru", "Ru", "Ru", "Ru", "Ru", "Ru", "Ru", "Ru", "Ru", "Ru", "Ru", "Ru", "Ru", "Ru", "Ru", "Ru", "Ru", "Ru", "Ru", "Ru", "Ru", "Ru", "Ru", "Ru", "Ru", "Ru", "Ru", "Ru", "Ru", "Ru", "Ru", "Ru", "Ru", "Ru", "Ru", "Ru", "Ru", "Ru", "Ru", "Ru", "Ru", "Ru", "Ru", "Ru", "Ru", "Ru", "Ru", "Ru", "Ru", "Ru", "Ru", "Ru", "Ru", "Ru", "Ru", "Ru", "Ru", "Ru", "Ru", "Ru", "Ru", "Ru", "Ru", "Ru", "Ru", "Ru", "Ru", "Ru", "Ru", "Ru", "Ru", "Ru", "Ru", "Ru", "Ru"], "positions_A": [[-13.951, 10.761, 20.164], [-12.16, 12.629, 17.747], [-14.011, 12.646, 18.926], [-12.147, 10.765, 18.889], [-14.016, 14.478, 20.184], [-12.114, 16.385, 17.97], [-14.043, 16.34, 18.967], [-12.116, 14.52, 19.072], [-10.241, 10.715, 20.04], [-8.446, 12.623, 17.65], [-10.261, 12.611, 18.887], [-8.406, 10.728, 18.826], [-10.184, 14.43, 20.127], [-8.447, 16.39, 17.716], [-10.192, 16.369, 19.021], [-8.397, 14.454, 18.827], [-6.501, 10.736, 19.948], [-4.634, 12.589, 17.501], [-6.504, 12.585, 18.726], [-4.634, 10.699, 18.752], [-6.49, 14.426, 19.962], [-4.654, 16.347, 17.698], [-6.528, 16.358, 18.882], [-4.653, 14.479, 18.759], [-2.82, 7.004, 20.162], [-0.886, 8.896, 17.843], [-2.756, 8.849, 18.973], [-0.862, 6.952, 19.125], [-2.858, 10.792, 20.066], [-0.828, 12.539, 17.773], [-2.787, 12.601, 18.85], [-0.887, 10.734, 19.024], [-2.792, 14.476, 19.987], [-0.802, 16.337, 17.681], [-2.777, 16.353, 18.836], [-0.858, 14.484, 18.9], [0.013, -0.031, 15.478], [-0.354, 2.641, 15.481], [-0.73, 5.23, 15.459], [-5.188, 3.0, 15.567], [-1.076, 7.828, 15.499], [-5.598, 5.624, 15.486], [-10.104, 3.369, 15.486], [-5.983, 8.231, 15.501], [-10.482, 5.987, 15.479], [-10.847, 8.606, 15.473], [-12.49, 4.281, 15.195], [-12.844, 6.918, 15.218], [1.773, 5.801, 15.228], [-2.71, 3.547, 15.194], [-2.347, 0.924, 15.208], [-3.079, 6.175, 15.196], [-7.566, 3.91, 15.196], [-3.427, 8.813, 15.203], [-7.952, 6.555, 15.2], [-8.327, 9.188, 15.18], [-9.99, 10.168, 13.498], [-14.12, 5.286, 13.498], [0.524, 4.16, 13.498], [-3.982, 1.907, 13.498], [0.149, 6.788, 13.498], [-4.357, 4.536, 13.498], [-8.863, 2.283, 13.498], [-4.733, 7.164, 13.498], [-9.238, 4.911, 13.498], [-9.614, 7.54, 13.498], [-11.216, 3.164, 13.149], [-11.592, 5.792, 13.149], [-11.967, 8.421, 13.149], [-1.454, 2.413, 13.149], [2.677, 7.294, 13.149], [-1.829, 5.041, 13.149], [-6.335, 2.788, 13.149], [-2.205, 7.67, 13.149], [-6.71, 5.417, 13.149], [-7.086, 8.045, 13.149], [-8.714, 9.071, 11.408], [-12.845, 4.19, 11.408], [-13.22, 6.818, 11.408], [-2.707, 0.81, 11.408], [1.424, 5.692, 11.408], [-3.082, 3.439, 11.408], [-3.833, 8.696, 11.408], [-3.458, 6.067, 11.408], [-7.963, 3.814, 11.408], [-8.339, 6.443, 11.408], [-6.186, 9.577, 11.078], [-10.317, 4.695, 11.078], [-10.692, 7.324, 11.078], [-0.179, 1.316, 11.078], [-11.068, 9.952, 11.078], [-0.554, 3.944, 11.078], [-5.06, 1.692, 11.078], [-0.93, 6.573, 11.078], [-5.435, 4.32, 11.078], [-5.811, 6.948, 11.078], [-7.439, 7.974, 9.31], [-11.57, 3.093, 9.31], [-11.945, 5.722, 9.31], [2.323, 7.223, 9.31], [-12.321, 8.35, 9.31], [-1.807, 2.342, 9.31], [-2.558, 7.599, 9.31], [-2.182, 4.97, 9.31], [-6.688, 2.718, 9.31], [-7.064, 5.346, 9.31], [-4.911, 8.48, 8.995], [-9.042, 3.599, 8.995], [-9.417, 6.227, 8.995], [-13.923, 3.974, 8.995], [-9.793, 8.856, 8.995], [0.721, 2.848, 8.995], [-0.03, 8.104, 8.995], [0.346, 5.476, 8.995], [-4.16, 3.223, 8.995], [-4.536, 5.852, 8.995], [-6.164, 6.878, 7.302], [-6.54, 9.506, 7.302], [-10.67, 4.625, 7.302], [-11.421, 9.882, 7.302], [-11.046, 7.253, 7.302], [-0.532, 1.245, 7.302], [-1.283, 6.502, 7.302], [-0.907, 3.874, 7.302], [-5.413, 1.621, 7.302], [-5.789, 4.249, 7.302], [-3.636, 7.383, 7.024], [-7.766, 2.502, 7.024], [-8.142, 5.13, 7.024], [-8.893, 10.387, 7.024], [-8.518, 7.759, 7.024], [-13.023, 5.506, 7.024], [1.245, 7.008, 7.024], [1.621, 4.379, 7.024], [-2.885, 2.126, 7.024], [-3.261, 4.755, 7.024]]}}, {"contact_thickness": "12 planes", "contact_strains": [0.0126, -0.0421], "area_A2": 126.89, "weight": 0.5, "values": {"electron_barrier_eV": 1.761, "hole_barrier_eV": 2.227, "work_function_of_slab_underside_eV": 5.083, "vacuum_level_change_on_adding_sheet_eV": -1.086, "rigid_work_of_separation_J_per_m2": 1.996, "spacing_between_outer_planes_A": 2.238}, "largest_force_eV_per_A": 0.019, "structure_from_learned_potential": {"cell_A": [[3.755, 7.51, 0.0], [-15.019, 3.755, 0.0], [0.0, 0.0, 29.297]], "symbols": ["Sn", "Sn", "O", "O", "Sn", "Sn", "O", "O", "Sn", "Sn", "O", "O", "Sn", "Sn", "O", "O", "Sn", "Sn", "O", "O", "Sn", "Sn", "O", "O", "Sn", "Sn", "O", "O", "Sn", "Sn", "O", "O", "Sn", "Sn", "O", "O", "Ru", "Ru", "Ru", "Ru", "Ru", "Ru", "Ru", "Ru", "Ru", "Ru", "Ru", "Ru", "Ru", "Ru", "Ru", "Ru", "Ru", "Ru", "Ru", "Ru", "Ru", "Ru", "Ru", "Ru", "Ru", "Ru", "Ru", "Ru", "Ru", "Ru", "Ru", "Ru", "Ru", "Ru", "Ru", "Ru", "Ru", "Ru", "Ru", "Ru", "Ru", "Ru", "Ru", "Ru", "Ru", "Ru", "Ru", "Ru", "Ru", "Ru", "Ru", "Ru", "Ru", "Ru", "Ru", "Ru", "Ru", "Ru", "Ru", "Ru", "Ru", "Ru", "Ru", "Ru", "Ru", "Ru", "Ru", "Ru", "Ru", "Ru", "Ru", "Ru", "Ru", "Ru", "Ru", "Ru", "Ru", "Ru", "Ru", "Ru", "Ru", "Ru", "Ru", "Ru", "Ru", "Ru", "Ru", "Ru", "Ru", "Ru", "Ru", "Ru", "Ru", "Ru", "Ru", "Ru", "Ru", "Ru", "Ru", "Ru", "Ru", "Ru", "Ru", "Ru", "Ru", "Ru", "Ru", "Ru", "Ru", "Ru", "Ru", "Ru", "Ru", "Ru", "Ru", "Ru", "Ru", "Ru", "Ru", "Ru"], "positions_A": [[-16.33, 7.708, 22.094], [-14.352, 9.554, 19.798], [-16.312, 9.58, 20.931], [-14.389, 7.717, 21.024], [-16.266, 11.463, 22.076], [-14.424, 13.339, 19.625], [-16.256, 13.328, 20.896], [-14.413, 11.432, 20.86], [-12.56, 7.764, 22.254], [-10.632, 9.674, 19.934], [-12.52, 9.597, 21.038], [-10.6, 7.741, 21.202], [-12.63, 11.532, 22.163], [-10.598, 13.293, 19.875], [-12.578, 13.346, 20.938], [-10.652, 11.502, 21.139], [-8.678, 7.793, 22.263], [-6.86, 9.679, 19.884], [-8.731, 9.683, 21.032], [-6.857, 7.81, 21.001], [-8.746, 11.501, 22.297], [-6.834, 13.396, 20.057], [-8.766, 13.35, 21.072], [-6.826, 11.538, 21.199], [-4.975, 3.928, 22.101], [-3.176, 5.849, 19.796], [-5.011, 5.878, 21.038], [-3.171, 3.967, 20.847], [-4.959, 7.755, 22.172], [-3.138, 9.632, 19.772], [-4.956, 9.647, 21.007], [-3.14, 7.74, 20.933], [-4.885, 11.469, 22.243], [-3.138, 13.418, 19.841], [-4.898, 13.397, 21.127], [-3.099, 11.479, 20.93], [0.124, 0.027, 17.65], [-0.307, 2.665, 17.564], [-0.678, 5.266, 17.576], [-5.175, 3.02, 17.594], [-1.038, 7.905, 17.583], [-5.548, 5.635, 17.578], [-10.041, 3.407, 17.593], [-5.943, 8.25, 17.568], [-10.454, 6.018, 17.554], [-10.795, 8.619, 17.574], [-12.429, 4.304, 17.303], [-12.809, 6.946, 17.302], [1.869, 5.819, 17.313], [-2.665, 3.573, 17.293], [-2.271, 0.913, 17.296], [-3.03, 6.202, 17.274], [-7.551, 3.942, 17.302], [-3.44, 8.8, 17.292], [-7.956, 6.569, 17.313], [-8.301, 9.19, 17.302], [-9.99, 10.168, 15.573], [-14.12, 5.286, 15.573], [0.524, 4.16, 15.573], [-3.982, 1.907, 15.573], [0.149, 6.788, 15.573], [-4.357, 4.536, 15.573], [-8.863, 2.283, 15.573], [-4.733, 7.164, 15.573], [-9.238, 4.911, 15.573], [-9.614, 7.54, 15.573], [-11.216, 3.164, 15.239], [-11.592, 5.792, 15.239], [-11.967, 8.421, 15.239], [-1.454, 2.413, 15.239], [2.677, 7.294, 15.239], [-1.829, 5.041, 15.239], [-6.335, 2.788, 15.239], [-2.205, 7.67, 15.239], [-6.71, 5.417, 15.239], [-7.086, 8.045, 15.239], [-8.714, 9.071, 13.475], [-12.845, 4.19, 13.475], [-13.22, 6.818, 13.475], [-2.707, 0.81, 13.475], [1.424, 5.692, 13.475], [-3.082, 3.439, 13.475], [-3.833, 8.696, 13.475], [-3.458, 6.067, 13.475], [-7.963, 3.814, 13.475], [-8.339, 6.443, 13.475], [-6.186, 9.577, 13.143], [-10.317, 4.695, 13.143], [-10.692, 7.324, 13.143], [-0.179, 1.316, 13.143], [-11.068, 9.952, 13.143], [-0.554, 3.944, 13.143], [-5.06, 1.692, 13.143], [-0.93, 6.573, 13.143], [-5.435, 4.32, 13.143], [-5.811, 6.948, 13.143], [-7.439, 7.974, 11.404], [-11.57, 3.093, 11.404], [-11.945, 5.722, 11.404], [2.323, 7.223, 11.404], [-12.321, 8.35, 11.404], [-1.807, 2.342, 11.404], [-2.558, 7.599, 11.404], [-2.182, 4.97, 11.404], [-6.688, 2.718, 11.404], [-7.064, 5.346, 11.404], [-4.911, 8.48, 11.068], [-9.042, 3.599, 11.068], [-9.417, 6.227, 11.068], [-13.923, 3.974, 11.068], [-9.793, 8.856, 11.068], [0.721, 2.848, 11.068], [-0.03, 8.104, 11.068], [0.346, 5.476, 11.068], [-4.16, 3.223, 11.068], [-4.536, 5.852, 11.068], [-6.164, 6.878, 9.293], [-6.54, 9.506, 9.293], [-10.67, 4.625, 9.293], [-11.421, 9.882, 9.293], [-11.046, 7.253, 9.293], [-0.532, 1.245, 9.293], [-1.283, 6.502, 9.293], [-0.907, 3.874, 9.293], [-5.413, 1.621, 9.293], [-5.789, 4.249, 9.293], [-3.636, 7.383, 8.991], [-7.766, 2.502, 8.991], [-8.142, 5.13, 8.991], [-8.893, 10.387, 8.991], [-8.518, 7.759, 8.991], [-13.023, 5.506, 8.991], [1.245, 7.008, 8.991], [1.621, 4.379, 8.991], [-2.885, 2.126, 8.991], [-3.261, 4.755, 8.991], [-4.889, 5.781, 7.266], [-5.265, 8.409, 7.266], [-9.395, 3.528, 7.266], [-10.146, 8.785, 7.266], [-9.77, 6.156, 7.266], [-14.276, 3.904, 7.266], [-0.008, 5.406, 7.266], [0.368, 2.777, 7.266], [-0.383, 8.034, 7.266], [-4.514, 3.152, 7.266], [-2.361, 6.287, 7.0], [-2.737, 8.915, 7.0], [-6.867, 4.034, 7.0], [-7.618, 9.29, 7.0], [-7.242, 6.662, 7.0], [-11.748, 4.409, 7.0], [2.52, 5.911, 7.0], [-12.124, 7.038, 7.0], [-1.61, 1.03, 7.0], [-1.986, 3.658, 7.0]]}, "structure_after_dft": {"cell_A": [[3.755, 7.51, 0.0], [-15.019, 3.755, 0.0], [0.0, 0.0, 29.297]], "symbols": ["Sn", "Sn", "O", "O", "Sn", "Sn", "O", "O", "Sn", "Sn", "O", "O", "Sn", "Sn", "O", "O", "Sn", "Sn", "O", "O", "Sn", "Sn", "O", "O", "Sn", "Sn", "O", "O", "Sn", "Sn", "O", "O", "Sn", "Sn", "O", "O", "Ru", "Ru", "Ru", "Ru", "Ru", "Ru", "Ru", "Ru", "Ru", "Ru", "Ru", "Ru", "Ru", "Ru", "Ru", "Ru", "Ru", "Ru", "Ru", "Ru", "Ru", "Ru", "Ru", "Ru", "Ru", "Ru", "Ru", "Ru", "Ru", "Ru", "Ru", "Ru", "Ru", "Ru", "Ru", "Ru", "Ru", "Ru", "Ru", "Ru", "Ru", "Ru", "Ru", "Ru", "Ru", "Ru", "Ru", "Ru", "Ru", "Ru", "Ru", "Ru", "Ru", "Ru", "Ru", "Ru", "Ru", "Ru", "Ru", "Ru", "Ru", "Ru", "Ru", "Ru", "Ru", "Ru", "Ru", "Ru", "Ru", "Ru", "Ru", "Ru", "Ru", "Ru", "Ru", "Ru", "Ru", "Ru", "Ru", "Ru", "Ru", "Ru", "Ru", "Ru", "Ru", "Ru", "Ru", "Ru", "Ru", "Ru", "Ru", "Ru", "Ru", "Ru", "Ru", "Ru", "Ru", "Ru", "Ru", "Ru", "Ru", "Ru", "Ru", "Ru", "Ru", "Ru", "Ru", "Ru", "Ru", "Ru", "Ru", "Ru", "Ru", "Ru", "Ru", "Ru", "Ru", "Ru", "Ru", "Ru"], "positions_A": [[-16.348, 7.759, 22.07], [-14.337, 9.607, 19.762], [-16.319, 9.626, 20.904], [-14.406, 7.756, 20.995], [-16.295, 11.516, 22.018], [-14.416, 13.361, 19.57], [-16.297, 13.359, 20.792], [-14.416, 11.479, 20.83], [-12.606, 7.779, 22.249], [-10.684, 9.674, 19.918], [-12.542, 9.625, 21.058], [-10.654, 7.724, 21.202], [-12.65, 11.568, 22.155], [-10.636, 13.326, 19.879], [-12.578, 13.385, 20.946], [-10.684, 11.514, 21.109], [-8.723, 7.778, 22.235], [-6.942, 9.649, 19.818], [-8.79, 9.668, 21.004], [-6.928, 7.785, 20.949], [-8.789, 11.496, 22.263], [-6.893, 13.406, 20.046], [-8.817, 13.363, 21.051], [-6.893, 11.537, 21.144], [-5.022, 3.936, 22.024], [-3.179, 5.858, 19.764], [-5.068, 5.867, 20.938], [-3.18, 3.995, 20.83], [-5.023, 7.73, 22.103], [-3.223, 9.636, 19.718], [-5.041, 9.626, 20.952], [-3.183, 7.745, 20.9], [-4.959, 11.445, 22.195], [-3.229, 13.404, 19.778], [-4.966, 13.384, 21.096], [-3.176, 11.467, 20.89], [0.072, 0.004, 17.639], [-0.327, 2.625, 17.565], [-0.717, 5.234, 17.578], [-5.217, 2.99, 17.558], [-1.084, 7.88, 17.565], [-5.58, 5.604, 17.551], [-10.108, 3.396, 17.557], [-5.989, 8.234, 17.554], [-10.483, 5.987, 17.538], [-10.838, 8.586, 17.577], [-12.463, 4.303, 17.257], [-12.835, 6.934, 17.258], [1.83, 5.816, 17.275], [-2.684, 3.565, 17.263], [-2.302, 0.917, 17.262], [-3.061, 6.192, 17.245], [-7.577, 3.926, 17.284], [-3.467, 8.794, 17.26], [-7.978, 6.557, 17.288], [-8.349, 9.185, 17.274], [-9.99, 10.168, 15.565], [-14.12, 5.286, 15.565], [0.524, 4.16, 15.565], [-3.982, 1.907, 15.565], [0.149, 6.788, 15.565], [-4.357, 4.536, 15.565], [-8.863, 2.283, 15.565], [-4.733, 7.164, 15.565], [-9.238, 4.911, 15.565], [-9.614, 7.54, 15.565], [-11.216, 3.164, 15.235], [-11.592, 5.792, 15.235], [-11.967, 8.421, 15.235], [-1.454, 2.413, 15.235], [2.677, 7.294, 15.235], [-1.829, 5.041, 15.235], [-6.335, 2.788, 15.235], [-2.205, 7.67, 15.235], [-6.71, 5.417, 15.235], [-7.086, 8.045, 15.235], [-8.714, 9.071, 13.485], [-12.845, 4.19, 13.485], [-13.22, 6.818, 13.485], [-2.707, 0.81, 13.485], [1.424, 5.692, 13.485], [-3.082, 3.439, 13.485], [-3.833, 8.696, 13.485], [-3.458, 6.067, 13.485], [-7.963, 3.814, 13.485], [-8.339, 6.443, 13.485], [-6.186, 9.577, 13.141], [-10.317, 4.695, 13.141], [-10.692, 7.324, 13.141], [-0.179, 1.316, 13.141], [-11.068, 9.952, 13.141], [-0.554, 3.944, 13.141], [-5.06, 1.692, 13.141], [-0.93, 6.573, 13.141], [-5.435, 4.32, 13.141], [-5.811, 6.948, 13.141], [-7.439, 7.974, 11.418], [-11.57, 3.093, 11.418], [-11.945, 5.722, 11.418], [2.323, 7.223, 11.418], [-12.321, 8.35, 11.418], [-1.807, 2.342, 11.418], [-2.558, 7.599, 11.418], [-2.182, 4.97, 11.418], [-6.688, 2.718, 11.418], [-7.064, 5.346, 11.418], [-4.911, 8.48, 11.084], [-9.042, 3.599, 11.084], [-9.417, 6.227, 11.084], [-13.923, 3.974, 11.084], [-9.793, 8.856, 11.084], [0.721, 2.848, 11.084], [-0.03, 8.104, 11.084], [0.346, 5.476, 11.084], [-4.16, 3.223, 11.084], [-4.536, 5.852, 11.084], [-6.164, 6.878, 9.312], [-6.54, 9.506, 9.312], [-10.67, 4.625, 9.312], [-11.421, 9.882, 9.312], [-11.046, 7.253, 9.312], [-0.532, 1.245, 9.312], [-1.283, 6.502, 9.312], [-0.907, 3.874, 9.312], [-5.413, 1.621, 9.312], [-5.789, 4.249, 9.312], [-3.636, 7.383, 9.005], [-7.766, 2.502, 9.005], [-8.142, 5.13, 9.005], [-8.893, 10.387, 9.005], [-8.518, 7.759, 9.005], [-13.023, 5.506, 9.005], [1.245, 7.008, 9.005], [1.621, 4.379, 9.005], [-2.885, 2.126, 9.005], [-3.261, 4.755, 9.005], [-4.889, 5.781, 7.312], [-5.265, 8.409, 7.312], [-9.395, 3.528, 7.312], [-10.146, 8.785, 7.312], [-9.77, 6.156, 7.312], [-14.276, 3.904, 7.312], [-0.008, 5.406, 7.312], [0.368, 2.777, 7.312], [-0.383, 8.034, 7.312], [-4.514, 3.152, 7.312], [-2.361, 6.287, 7.029], [-2.737, 8.915, 7.029], [-6.867, 4.034, 7.029], [-7.618, 9.29, 7.029], [-7.242, 6.662, 7.029], [-11.748, 4.409, 7.029], [2.52, 5.911, 7.029], [-12.124, 7.038, 7.029], [-1.61, 1.03, 7.029], [-1.986, 3.658, 7.029]]}}], "notes_on_the_results": {"notes": ["the sheet is chemically bound, by over 1 J/m², so mixed states may lie in its gap, and the barriers only say where the free sheet's edges would lie"]}, "run_times": ["starting structure from the learned potential PET-MAD, 2 runs (136 to 156 atoms): 130 to 211 s each on 16 vCPUs (AMD EPYC).", "r²SCAN+rVV10 relaxation in our DFT code, 2 runs (136 to 156 atoms): 625 to 796 s each on 60 vCPUs (AMD EPYC).", "r²SCAN+rVV10 single point in our DFT code, 2 runs (136 to 156 atoms): 341 to 399 s each on 60 vCPUs (AMD EPYC).", "r²SCAN+rVV10 single points on the whole and its two parts in our DFT code, 2 runs (136 to 156 atoms): 338 to 364 s each on 60 vCPUs (AMD EPYC)."]}